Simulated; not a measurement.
{"series": "On fluorinated rutile SnO₂(110), with 9.3 F per nm², one Sn atom takes 2 of an anionic ligand in exchange for the surface's halide", "what_changes": "the ligand", "about": "These values are gathered from the members' own records, and the series may have further members that aren't given here. A pair of members is compared in the methods that have both. The methods disagree on it if two put it in opposite orders, each by more than any stated margin, and it's otherwise too close to tell if one is within that margin. Signs are counted likewise. A percentage is null where the mean size is within the margin. Agreement between methods doesn't show that they're right.", "quantities": [{"quantity": "the energy to take up the last ligand from its acid, in eV", "methods_and_checks": ["A model of a step in thermal atomic layer etching. Materials and reagents are varied systematically, so this pair needn't be a known or workable etch. Each value is the energy of its equation's right side less the left, so a large positive one is a very unfavourable step. What isn't in square brackets is a gas. Each gas is the one written molecule, though some would condense or form dimers, as those of Al and Ga do strongly. Plane-wave PAW DFT, with no zero-point terms. Learned potentials proposed the structures, r²SCAN+rVV10 converged them, and any other method is a single point on those. RPBE has no dispersion term, so can put a state that dispersion binds, as it does a large adsorbed molecule, far too high. This sort missed our check against the temperatures at which chlorosilanes and TiCl₄ begin to etch fluoride powders, which tests only an order. Over 17 cases, the energy of an atom's whole removal from one flat face in r²SCAN+rVV10 put 28 of 38 like pairs (74%) in the measured order, where the mark was 75% and chance gives 50%. Those cases rest on seven slabs, and no other ligand or sort of surface was tested. With two or more ligands on the atom, one search alone can miss a far lower form. "], "members": [{"member": "Br", "note": "One of its states wasn't found as a sound minimum, though it may have one."}, {"member": "CF₃COO", "note": "[Sn with 1 CF₃COO] + CF₃COOH → [Sn with 2 CF₃COO] + HF. With 2 CF₃COO, 2 of the surface's own O have changed site. That state's energy includes this, on which the methods can differ much. By a learned potential, the surface with 2 CF₃COO on its Sn atom and 2 F fewer is metastable by about 2.2 eV. Its own record lists a doubt.", "r²SCAN+rVV10": 0.56, "HSE06-D3(BJ)": 0.58, "rev-vdW-DF2": 0.54, "RPBE": 0.74}, {"member": "CH₃", "note": "[Sn with 1 CH₃] + CH₄ → [Sn with 2 CH₃] + HF. With 2 CH₃, 2 of the surface's own O have changed site. That state's energy includes this, on which the methods can differ much. With 2 CH₃, the Sn atom has moved 2.8 Å from its site, and is already partly removed. By a learned potential, the surface with 2 CH₃ on its Sn atom and 2 F fewer is metastable by about 3.0 eV. Its own record lists a doubt.", "r²SCAN+rVV10": 3.05, "HSE06-D3(BJ)": 2.77, "rev-vdW-DF2": 2.47, "RPBE": 1.83, "ωB97M-V": 2.95}, {"member": "Cl", "note": "[Sn with 1 Cl] + HCl → [Sn with 2 Cl] + HF. With 2 Cl, 1 of the surface's own O has changed site. That state's energy includes this, on which the methods can differ much. With 2 Cl, the Sn atom has moved 2.6 Å from its site, and is already partly removed. By a learned potential, the surface with 2 Cl on its Sn atom and 2 F fewer is metastable by about 2.5 eV. Its own record lists a doubt.", "r²SCAN+rVV10": 2.4, "HSE06-D3(BJ)": 2.22, "rev-vdW-DF2": 1.84, "RPBE": 1.17, "ωB97M-V": 2.42}, {"member": "C₂H₅", "note": "[Sn with 1 C₂H₅] + C₂H₆ → [Sn with 2 C₂H₅] + HF. With 2 C₂H₅, 2 of the surface's own O have changed site. That state's energy includes this, on which the methods can differ much. With 2 C₂H₅, the Sn atom has moved 2.8 Å from its site, and is already partly removed. By a learned potential, the surface with 2 C₂H₅ on its Sn atom and 2 F fewer is metastable by about 3.0 eV. Its own record lists a doubt.", "r²SCAN+rVV10": 2.96, "HSE06-D3(BJ)": 2.67, "rev-vdW-DF2": 2.4, "RPBE": 1.91}, {"member": "H", "note": "[Sn with 1 H] + H₂ → [Sn with 2 H] + HF. With 2 H, 1 of the surface's own O has changed site. That state's energy includes this, on which the methods can differ much. By a learned potential, the surface with 2 H on its Sn atom and 2 F fewer is metastable by about 3.4 eV. Its own record lists a doubt.", "r²SCAN+rVV10": 2.58, "HSE06-D3(BJ)": 2.25, "rev-vdW-DF2": 2.25, "RPBE": 1.95, "ωB97M-V": 2.57}, {"member": "HCOO", "note": "[Sn with 1 HCOO] + HCOOH → [Sn with 2 HCOO] + HF. With 2 HCOO, 2 of the surface's own O have changed site. That state's energy includes this, on which the methods can differ much. By a learned potential, the surface with 2 HCOO on its Sn atom and 2 F fewer is metastable by about 3.2 eV. Its own record lists a doubt.", "r²SCAN+rVV10": 0.49, "HSE06-D3(BJ)": 0.41, "rev-vdW-DF2": 0.44, "RPBE": 0.44, "ωB97M-V": 0.5}, {"member": "I", "note": "One of its states wasn't found as a sound minimum, though it may have one."}, {"member": "Me₂amd", "note": "[Sn with 1 Me₂amd] + H(Me₂amd) → [Sn with 2 Me₂amd] + HF. With 2 Me₂amd, 2 of the surface's own O have changed site. That state's energy includes this, on which the methods can differ much. With 2 Me₂amd, the Sn atom has moved 2.2 Å from its site, and is already partly removed. Me₂amd is N,N'-dimethylacetamidinate. By a learned potential, the surface with 2 Me₂amd on its Sn atom and 2 F fewer is metastable by about 1.1 eV. Its own record lists a doubt.", "r²SCAN+rVV10": 0.46, "HSE06-D3(BJ)": 0.26, "rev-vdW-DF2": 0.15, "RPBE": 0.45}, {"member": "NH₂", "note": "[Sn with 1 NH₂] + NH₃ → [Sn with 2 NH₂] + HF. With 2 NH₂, 1 of the surface's own O has changed site. That state's energy includes this, on which the methods can differ much. By a learned potential, the surface with 2 NH₂ on its Sn atom and 2 F fewer is metastable by about 2.6 eV. Its own record lists a doubt.", "r²SCAN+rVV10": 1.95, "HSE06-D3(BJ)": 1.85, "rev-vdW-DF2": 1.56, "RPBE": 1.42}, {"member": "NMe₂", "note": "One of its states wasn't found as a sound minimum, though it may have one."}, {"member": "OCH₃", "note": "[Sn with 1 OCH₃] + CH₃OH → [Sn with 2 OCH₃] + HF. With 2 OCH₃, 1 of the surface's own O has changed site. That state's energy includes this, on which the methods can differ much. By a learned potential, the surface with 2 OCH₃ on its Sn atom and 2 F fewer is metastable by about 2.0 eV. RPBE and rev-vdW-DF2 are less sure here. Its own record lists a doubt.", "r²SCAN+rVV10": 1.57, "HSE06-D3(BJ)": 1.59, "rev-vdW-DF2": 1.49, "RPBE": 2.13}, {"member": "OiPr", "note": "[Sn with 1 OiPr] + iPrOH → [Sn with 2 OiPr] + HF. With 2 OiPr, 1 of the surface's own O has changed site. That state's energy includes this, on which the methods can differ much. OiPr is isopropoxide. By a learned potential, the surface with 2 OiPr on its Sn atom and 2 F fewer is metastable by about 2.5 eV. Its own record lists a doubt.", "r²SCAN+rVV10": 1.74, "HSE06-D3(BJ)": 1.72, "rev-vdW-DF2": 1.41, "RPBE": 1.82}, {"member": "SCH₃", "note": "[Sn with 1 SCH₃] + CH₃SH → [Sn with 2 SCH₃] + HF. In the surface with 1 SCH₃ on its Sn atom and 1 F fewer, the gap has all but closed in r²SCAN+rVV10, and the methods can differ much over that. With 2 SCH₃, 2 of the surface's own O have changed site. That state's energy includes this, on which the methods can differ much. By a learned potential, the surface with 2 SCH₃ on its Sn atom and 2 F fewer is metastable by about 2.5 eV. Its own record lists a doubt.", "r²SCAN+rVV10": 1.4, "HSE06-D3(BJ)": 1.1, "rev-vdW-DF2": 1.06, "RPBE": 0.94}, {"member": "acac", "note": "[Sn with 1 acac] + Hacac → [Sn with 2 acac] + HF. With 2 acac, 2 of the surface's own O have changed site. That state's energy includes this, on which the methods can differ much. With 2 acac, the Sn atom has moved 2.1 Å from its site, and is already partly removed. acac is acetylacetonate. Its own record lists a doubt.", "r²SCAN+rVV10": 0.33, "HSE06-D3(BJ)": 0.23, "rev-vdW-DF2": 0.21, "RPBE": 0.59}, {"member": "acnac", "note": "[Sn with 1 acnac] + Hacnac → [Sn with 2 acnac] + HF. With 2 acnac, 2 of the surface's own O have changed site. That state's energy includes this, on which the methods can differ much. With 2 acnac, the Sn atom has moved 2.2 Å from its site, and is already partly removed. acnac is 4-iminopent-2-en-2-olate. By a learned potential, the surface with 1 acnac on its Sn atom and 1 F fewer is metastable by about 0.3 eV. Its own record lists a doubt.", "r²SCAN+rVV10": -0.08, "HSE06-D3(BJ)": -0.22, "rev-vdW-DF2": -0.25, "RPBE": 0.2}, {"member": "dmae", "note": "[Sn with 1 dmae] + Hdmae → [Sn with 2 dmae] + HF. On the surface one dmae is more a radical than an anion. In the surface with 1 dmae on its Sn atom and 1 F fewer, the gap has all but closed in r²SCAN+rVV10, and the methods can differ much over that. With 2 dmae, 2 of the surface's own O have changed site. That state's energy includes this, on which the methods can differ much. With 2 dmae, the Sn atom has moved 3.8 Å from its site, and is already partly removed. dmae is 2-dimethylaminoethoxide. By a learned potential, the surface with 2 dmae on its Sn atom and 2 F fewer is metastable by about 2.8 eV. HSE06-D3(BJ) is less sure here. Its own record lists a doubt.", "r²SCAN+rVV10": 1.17, "HSE06-D3(BJ)": 0.99, "rev-vdW-DF2": 1.3, "RPBE": 2.42}, {"member": "hfac", "note": "[Sn with 1 hfac] + Hhfac → [Sn with 2 hfac] + HF. With 2 hfac, 2 of the surface's own O have changed site. That state's energy includes this, on which the methods can differ much. With 2 hfac, the Sn atom has moved 2.0 Å from its site, and is already partly removed. hfac is hexafluoroacetylacetonate. By a learned potential, the surface with 2 hfac on its Sn atom and 2 F fewer is metastable by about 1.1 eV. Its own record lists a doubt.", "r²SCAN+rVV10": 0.64, "HSE06-D3(BJ)": 0.7, "rev-vdW-DF2": 0.69, "RPBE": 1.23}, {"member": "tfac", "note": "[Sn with 1 tfac] + Htfac → [Sn with 2 tfac] + HF. With 2 tfac, 2 of the surface's own O have changed site. That state's energy includes this, on which the methods can differ much. With 2 tfac, the Sn atom has moved 2.1 Å from its site, and is already partly removed. tfac is trifluoroacetylacetonate. By a learned potential, the surface with 2 tfac on its Sn atom and 2 F fewer is metastable by about 0.8 eV. Its own record lists a doubt.", "r²SCAN+rVV10": 0.46, "HSE06-D3(BJ)": 0.45, "rev-vdW-DF2": 0.35, "RPBE": 0.72}], "agreement": {"margin": 0.03, "all methods but RPBE": {"on_each_member's_sign": {"agree": 16, "disagree": 0}, "on_each_pair's_order": {"agree": 113, "disagree": 4, "too_close_to_tell": 3}}, "all methods": {"on_each_member's_sign": {"agree": 15, "disagree": 1}, "on_each_pair's_order": {"agree": 90, "disagree": 25, "too_close_to_tell": 5}}, "HSE06-D3(BJ) against r²SCAN+rVV10": {"on_each_member's_sign": {"agree": 16, "disagree": 0}, "on_each_pair's_order": {"agree": 115, "disagree": 0, "too_close_to_tell": 5}, "mean_difference": -0.132, "mean_absolute_difference_as_percent_of_the_mean_size": 10.6, "mean_absolute_difference_in_changes_between_members_as_percent_of_their_mean_size": 12.7}, "rev-vdW-DF2 against r²SCAN+rVV10": {"on_each_member's_sign": {"agree": 16, "disagree": 0}, "on_each_pair's_order": {"agree": 114, "disagree": 3, "too_close_to_tell": 3}, "mean_difference": -0.236, "mean_absolute_difference_as_percent_of_the_mean_size": 18.9, "mean_absolute_difference_in_changes_between_members_as_percent_of_their_mean_size": 22.2}, "ωB97M-V against r²SCAN+rVV10": {"on_each_member's_sign": {"agree": 4, "disagree": 0}, "on_each_pair's_order": {"agree": 6, "disagree": 0}, "mean_difference": -0.02, "mean_absolute_difference_as_percent_of_the_mean_size": 1.6, "mean_absolute_difference_in_changes_between_members_as_percent_of_their_mean_size": 4.8}, "RPBE against r²SCAN+rVV10": {"on_each_member's_sign": {"agree": 15, "disagree": 1}, "on_each_pair's_order": {"agree": 91, "disagree": 24, "too_close_to_tell": 5}, "mean_difference": -0.108, "mean_absolute_difference_as_percent_of_the_mean_size": 39.6, "mean_absolute_difference_in_changes_between_members_as_percent_of_their_mean_size": 68.4}}}, {"quantity": "the energy for the atom to leave with its ligands, in eV", "methods_and_checks": ["A model of a step in thermal atomic layer etching. Materials and reagents are varied systematically, so this pair needn't be a known or workable etch. Each value is the energy of its equation's right side less the left, so a large positive one is a very unfavourable step. What isn't in square brackets is a gas. Each gas is the one written molecule, though some would condense or form dimers, as those of Al and Ga do strongly. Plane-wave PAW DFT, with no zero-point terms. Learned potentials proposed the structures, r²SCAN+rVV10 converged them, and any other method is a single point on those. RPBE has no dispersion term, so can put a state that dispersion binds, as it does a large adsorbed molecule, far too high. This sort missed our check against the temperatures at which chlorosilanes and TiCl₄ begin to etch fluoride powders, which tests only an order. Over 17 cases, the energy of an atom's whole removal from one flat face in r²SCAN+rVV10 put 28 of 38 like pairs (74%) in the measured order, where the mark was 75% and chance gives 50%. Those cases rest on seven slabs, and no other ligand or sort of surface was tested. With two or more ligands on the atom, one search alone can miss a far lower form. "], "members": [{"member": "Br", "note": "One of its states wasn't found as a sound minimum, though it may have one."}, {"member": "CF₃COO", "note": "[Sn with 2 CF₃COO] → [vacancy] + SnF₂(CF₃COO)₂. With 2 CF₃COO, 2 of the surface's own O have changed site. That state's energy includes this, on which the methods can differ much. By a learned potential, the surface with 2 CF₃COO on its Sn atom and 2 F fewer is metastable by about 2.2 eV. Its own record lists a doubt.", "r²SCAN+rVV10": 4.96, "HSE06-D3(BJ)": 4.86, "rev-vdW-DF2": 3.81, "RPBE": 1.5, "ωB97M-V": 5.09}, {"member": "CH₃", "note": "[Sn with 2 CH₃] → [vacancy] + SnF₂(CH₃)₂. With 2 CH₃, 2 of the surface's own O have changed site. That state's energy includes this, on which the methods can differ much. With 2 CH₃, the Sn atom has moved 2.8 Å from its site, and is already partly removed. By a learned potential, the surface with 2 CH₃ on its Sn atom and 2 F fewer is metastable by about 3.0 eV. Its own record lists a doubt.", "r²SCAN+rVV10": 3.43, "HSE06-D3(BJ)": 3.39, "rev-vdW-DF2": 2.74, "RPBE": 1.22, "ωB97M-V": 3.48}, {"member": "Cl", "note": "[Sn with 2 Cl] → [vacancy] + SnF₂Cl₂. With 2 Cl, 1 of the surface's own O has changed site. That state's energy includes this, on which the methods can differ much. With 2 Cl, the Sn atom has moved 2.6 Å from its site, and is already partly removed. By a learned potential, the surface with 2 Cl on its Sn atom and 2 F fewer is metastable by about 2.5 eV. Its own record lists a doubt.", "r²SCAN+rVV10": 2.99, "HSE06-D3(BJ)": 2.94, "rev-vdW-DF2": 2.31, "RPBE": 0.84, "ωB97M-V": 3.02}, {"member": "C₂H₅", "note": "[Sn with 2 C₂H₅] → [vacancy] + SnF₂(C₂H₅)₂. With 2 C₂H₅, 2 of the surface's own O have changed site. That state's energy includes this, on which the methods can differ much. With 2 C₂H₅, the Sn atom has moved 2.8 Å from its site, and is already partly removed. By a learned potential, the surface with 2 C₂H₅ on its Sn atom and 2 F fewer is metastable by about 3.0 eV. Its own record lists a doubt.", "r²SCAN+rVV10": 3.62, "HSE06-D3(BJ)": 3.61, "rev-vdW-DF2": 2.92, "RPBE": 1.18, "ωB97M-V": 3.7}, {"member": "H", "note": "[Sn with 2 H] → [vacancy] + SnH₂F₂. With 2 H, 1 of the surface's own O has changed site. That state's energy includes this, on which the methods can differ much. By a learned potential, the surface with 2 H on its Sn atom and 2 F fewer is metastable by about 3.4 eV. Its own record lists a doubt.", "r²SCAN+rVV10": 3.45, "HSE06-D3(BJ)": 3.43, "rev-vdW-DF2": 2.55, "RPBE": 0.83, "ωB97M-V": 3.38}, {"member": "HCOO", "note": "[Sn with 2 HCOO] → [vacancy] + SnF₂(HCOO)₂. With 2 HCOO, 2 of the surface's own O have changed site. That state's energy includes this, on which the methods can differ much. By a learned potential, the surface with 2 HCOO on its Sn atom and 2 F fewer is metastable by about 3.2 eV. Its own record lists a doubt.", "r²SCAN+rVV10": 4.79, "HSE06-D3(BJ)": 4.72, "rev-vdW-DF2": 3.69, "RPBE": 1.55, "ωB97M-V": 4.92}, {"member": "I", "note": "One of its states wasn't found as a sound minimum, though it may have one."}, {"member": "Me₂amd", "note": "[Sn with 2 Me₂amd] → [vacancy] + SnF₂(Me₂amd)₂. With 2 Me₂amd, 2 of the surface's own O have changed site. That state's energy includes this, on which the methods can differ much. With 2 Me₂amd, the Sn atom has moved 2.2 Å from its site, and is already partly removed. By a learned potential, the surface with 2 Me₂amd on its Sn atom and 2 F fewer is metastable by about 1.1 eV. Its own record lists a doubt.", "r²SCAN+rVV10": 5.0, "HSE06-D3(BJ)": 4.93, "rev-vdW-DF2": 4.05, "RPBE": 0.98}, {"member": "NH₂", "note": "[Sn with 2 NH₂] → [vacancy] + SnF₂(NH₂)₂. With 2 NH₂, 1 of the surface's own O has changed site. That state's energy includes this, on which the methods can differ much. By a learned potential, the surface with 2 NH₂ on its Sn atom and 2 F fewer is metastable by about 2.6 eV. Its own record lists a doubt.", "r²SCAN+rVV10": 4.45, "HSE06-D3(BJ)": 4.26, "rev-vdW-DF2": 3.59, "RPBE": 1.63, "ωB97M-V": 4.41}, {"member": "NMe₂", "note": "One of its states wasn't found as a sound minimum, though it may have one."}, {"member": "OCH₃", "note": "[Sn with 2 OCH₃] → [vacancy] + SnF₂(OCH₃)₂. With 2 OCH₃, 1 of the surface's own O has changed site. That state's energy includes this, on which the methods can differ much. By a learned potential, the surface with 2 OCH₃ on its Sn atom and 2 F fewer is metastable by about 2.0 eV. RPBE and rev-vdW-DF2 are less sure here. Its own record lists a doubt.", "r²SCAN+rVV10": 4.66, "HSE06-D3(BJ)": 4.41, "rev-vdW-DF2": 3.46, "RPBE": 0.65}, {"member": "OiPr", "note": "[Sn with 2 OiPr] → [vacancy] + SnF₂(OiPr)₂. With 2 OiPr, 1 of the surface's own O has changed site. That state's energy includes this, on which the methods can differ much. By a learned potential, the surface with 2 OiPr on its Sn atom and 2 F fewer is metastable by about 2.5 eV. Its own record lists a doubt.", "r²SCAN+rVV10": 4.42, "HSE06-D3(BJ)": 4.25, "rev-vdW-DF2": 3.5, "RPBE": 0.83, "ωB97M-V": 4.48}, {"member": "SCH₃", "note": "[Sn with 2 SCH₃] → [vacancy] + SnF₂(SCH₃)₂. With 2 SCH₃, 2 of the surface's own O have changed site. That state's energy includes this, on which the methods can differ much. By a learned potential, the surface with 2 SCH₃ on its Sn atom and 2 F fewer is metastable by about 2.5 eV. Its own record lists a doubt.", "r²SCAN+rVV10": 4.11, "HSE06-D3(BJ)": 4.13, "rev-vdW-DF2": 3.33, "RPBE": 1.15, "ωB97M-V": 4.04}, {"member": "acac", "note": "[Sn with 2 acac] → [vacancy] + SnF₂(acac)₂. With 2 acac, 2 of the surface's own O have changed site. That state's energy includes this, on which the methods can differ much. With 2 acac, the Sn atom has moved 2.1 Å from its site, and is already partly removed. Its own record lists a doubt.", "r²SCAN+rVV10": 4.54, "HSE06-D3(BJ)": 4.53, "rev-vdW-DF2": 3.56, "RPBE": 0.65, "ωB97M-V": 4.76}, {"member": "acnac", "note": "[Sn with 2 acnac] → [vacancy] + SnF₂(acnac)₂. With 2 acnac, 2 of the surface's own O have changed site. That state's energy includes this, on which the methods can differ much. With 2 acnac, the Sn atom has moved 2.2 Å from its site, and is already partly removed. By a learned potential, the surface with 2 acnac on its Sn atom and 2 F fewer is metastable by about 0.3 eV. Its own record lists a doubt.", "r²SCAN+rVV10": 4.92, "HSE06-D3(BJ)": 4.9, "rev-vdW-DF2": 4.01, "RPBE": 0.99}, {"member": "dmae", "note": "[Sn with 2 dmae] → [vacancy] + SnF₂(dmae)₂. With 2 dmae, 2 of the surface's own O have changed site. That state's energy includes this, on which the methods can differ much. With 2 dmae, the Sn atom has moved 3.8 Å from its site, and is already partly removed. By a learned potential, the surface with 2 dmae on its Sn atom and 2 F fewer is metastable by about 2.8 eV. Its own record lists a doubt.", "r²SCAN+rVV10": 4.14, "HSE06-D3(BJ)": 4.11, "rev-vdW-DF2": 3.29, "RPBE": 0.45, "ωB97M-V": 4.37}, {"member": "hfac", "note": "[Sn with 2 hfac] → [vacancy] + SnF₂(hfac)₂. With 2 hfac, 2 of the surface's own O have changed site. That state's energy includes this, on which the methods can differ much. With 2 hfac, the Sn atom has moved 2.0 Å from its site, and is already partly removed. By a learned potential, the surface with 2 hfac on its Sn atom and 2 F fewer is metastable by about 1.1 eV. Its own record lists a doubt.", "r²SCAN+rVV10": 4.21, "HSE06-D3(BJ)": 3.97, "rev-vdW-DF2": 3.04, "RPBE": 0.07, "ωB97M-V": 4.35}, {"member": "tfac", "note": "[Sn with 2 tfac] → [vacancy] + SnF₂(tfac)₂. With 2 tfac, 2 of the surface's own O have changed site. That state's energy includes this, on which the methods can differ much. With 2 tfac, the Sn atom has moved 2.1 Å from its site, and is already partly removed. By a learned potential, the surface with 2 tfac on its Sn atom and 2 F fewer is metastable by about 0.8 eV. Its own record lists a doubt.", "r²SCAN+rVV10": 4.39, "HSE06-D3(BJ)": 4.26, "rev-vdW-DF2": 3.36, "RPBE": 0.54, "ωB97M-V": 4.56}], "agreement": {"margin": 0.03, "all methods but RPBE": {"on_each_member's_sign": {"agree": 16, "disagree": 0}, "on_each_pair's_order": {"agree": 106, "disagree": 11, "too_close_to_tell": 3}}, "all methods": {"on_each_member's_sign": {"agree": 16, "disagree": 0}, "on_each_pair's_order": {"agree": 60, "disagree": 55, "too_close_to_tell": 5}}, "HSE06-D3(BJ) against r²SCAN+rVV10": {"on_each_member's_sign": {"agree": 16, "disagree": 0}, "on_each_pair's_order": {"agree": 110, "disagree": 4, "too_close_to_tell": 6}, "mean_difference": -0.0862, "mean_absolute_difference_as_percent_of_the_mean_size": 2.1, "mean_absolute_difference_in_changes_between_members_as_percent_of_their_mean_size": 13.9}, "rev-vdW-DF2 against r²SCAN+rVV10": {"on_each_member's_sign": {"agree": 16, "disagree": 0}, "on_each_pair's_order": {"agree": 108, "disagree": 6, "too_close_to_tell": 6}, "mean_difference": -0.929, "mean_absolute_difference_as_percent_of_the_mean_size": 21.8, "mean_absolute_difference_in_changes_between_members_as_percent_of_their_mean_size": 28.7}, "ωB97M-V against r²SCAN+rVV10": {"on_each_member's_sign": {"agree": 13, "disagree": 0}, "on_each_pair's_order": {"agree": 72, "disagree": 1, "too_close_to_tell": 5}, "mean_difference": 0.0815, "mean_absolute_difference_as_percent_of_the_mean_size": 2.7, "mean_absolute_difference_in_changes_between_members_as_percent_of_their_mean_size": 17.7}, "RPBE against r²SCAN+rVV10": {"on_each_member's_sign": {"agree": 16, "disagree": 0}, "on_each_pair's_order": {"agree": 62, "disagree": 48, "too_close_to_tell": 10}, "mean_difference": -3.31, "mean_absolute_difference_as_percent_of_the_mean_size": 77.9, "mean_absolute_difference_in_changes_between_members_as_percent_of_their_mean_size": 115.0}}}, {"quantity": "the energy of the whole removal from this site, in eV", "methods_and_checks": ["A model of a step in thermal atomic layer etching. Materials and reagents are varied systematically, so this pair needn't be a known or workable etch. Each value is the energy of its equation's right side less the left, so a large positive one is a very unfavourable step. What isn't in square brackets is a gas. Each gas is the one written molecule, though some would condense or form dimers, as those of Al and Ga do strongly. Plane-wave PAW DFT, with no zero-point terms. Learned potentials proposed the structures, r²SCAN+rVV10 converged them, and any other method is a single point on those. RPBE has no dispersion term, so can put a state that dispersion binds, as it does a large adsorbed molecule, far too high. This sort missed our check against the temperatures at which chlorosilanes and TiCl₄ begin to etch fluoride powders, which tests only an order. Over 17 cases, the energy of an atom's whole removal from one flat face in r²SCAN+rVV10 put 28 of 38 like pairs (74%) in the measured order, where the mark was 75% and chance gives 50%. Those cases rest on seven slabs, and no other ligand or sort of surface was tested. With two or more ligands on the atom, one search alone can miss a far lower form. "], "members": [{"member": "Br", "note": "[surface] + 2 HBr → [vacancy] + SnF₂Br₂ + 2 HF. Its own record lists a doubt.", "r²SCAN+rVV10": 4.79, "HSE06-D3(BJ)": 4.37, "rev-vdW-DF2": 3.52, "RPBE": 1.55, "ωB97M-V": 4.78}, {"member": "CF₃COO", "note": "[surface] + 2 CF₃COOH → [vacancy] + SnF₂(CF₃COO)₂ + 2 HF. Its own record lists a doubt.", "r²SCAN+rVV10": 5.61, "HSE06-D3(BJ)": 5.52, "rev-vdW-DF2": 4.46, "RPBE": 2.78, "ωB97M-V": 5.74}, {"member": "CH₃", "note": "[surface] + 2 CH₄ → [vacancy] + SnF₂(CH₃)₂ + 2 HF. Its own record lists a doubt.", "r²SCAN+rVV10": 7.04, "HSE06-D3(BJ)": 6.51, "rev-vdW-DF2": 5.6, "RPBE": 3.66, "ωB97M-V": 6.86}, {"member": "Cl", "note": "[surface] + 2 HCl → [vacancy] + SnF₂Cl₂ + 2 HF. Its own record lists a doubt.", "r²SCAN+rVV10": 5.16, "HSE06-D3(BJ)": 4.77, "rev-vdW-DF2": 3.9, "RPBE": 1.93, "ωB97M-V": 5.14}, {"member": "C₂H₅", "note": "[surface] + 2 C₂H₆ → [vacancy] + SnF₂(C₂H₅)₂ + 2 HF. Its own record lists a doubt.", "r²SCAN+rVV10": 7.04, "HSE06-D3(BJ)": 6.55, "rev-vdW-DF2": 5.58, "RPBE": 3.76, "ωB97M-V": 6.91}, {"member": "H", "note": "[surface] + 2 H₂ → [vacancy] + SnH₂F₂ + 2 HF. Its own record lists a doubt.", "r²SCAN+rVV10": 6.51, "HSE06-D3(BJ)": 5.91, "rev-vdW-DF2": 5.13, "RPBE": 3.03, "ωB97M-V": 6.29}, {"member": "HCOO", "note": "[surface] + 2 HCOOH → [vacancy] + SnF₂(HCOO)₂ + 2 HF. Its own record lists a doubt.", "r²SCAN+rVV10": 5.38, "HSE06-D3(BJ)": 5.29, "rev-vdW-DF2": 4.24, "RPBE": 2.56, "ωB97M-V": 5.5}, {"member": "I", "note": "[surface] + 2 HI → [vacancy] + SnF₂I₂ + 2 HF. Its own record lists a doubt.", "r²SCAN+rVV10": 4.57, "HSE06-D3(BJ)": 4.1, "rev-vdW-DF2": 3.29, "RPBE": 1.32, "ωB97M-V": 4.58}, {"member": "Me₂amd", "note": "[surface] + 2 H(Me₂amd) → [vacancy] + SnF₂(Me₂amd)₂ + 2 HF. Its own record lists a doubt.", "r²SCAN+rVV10": 5.2, "HSE06-D3(BJ)": 4.91, "rev-vdW-DF2": 3.99, "RPBE": 2.48, "ωB97M-V": 5.25}, {"member": "NH₂", "note": "[surface] + 2 NH₃ → [vacancy] + SnF₂(NH₂)₂ + 2 HF. Its own record lists a doubt.", "r²SCAN+rVV10": 6.76, "HSE06-D3(BJ)": 6.35, "rev-vdW-DF2": 5.38, "RPBE": 3.47, "ωB97M-V": 6.66}, {"member": "NMe₂", "note": "[surface] + 2 HNMe₂ → [vacancy] + SnF₂(NMe₂)₂ + 2 HF. Its own record lists a doubt.", "r²SCAN+rVV10": 6.8, "HSE06-D3(BJ)": 6.41, "rev-vdW-DF2": 5.4, "RPBE": 3.69, "ωB97M-V": 6.72}, {"member": "OCH₃", "note": "[surface] + 2 CH₃OH → [vacancy] + SnF₂(OCH₃)₂ + 2 HF. RPBE and rev-vdW-DF2 are less sure here. Its own record lists a doubt.", "r²SCAN+rVV10": 6.45, "HSE06-D3(BJ)": 6.17, "rev-vdW-DF2": 5.1, "RPBE": 3.25, "ωB97M-V": 6.45}, {"member": "OiPr", "note": "[surface] + 2 iPrOH → [vacancy] + SnF₂(OiPr)₂ + 2 HF. Its own record lists a doubt.", "r²SCAN+rVV10": 6.28, "HSE06-D3(BJ)": 6.03, "rev-vdW-DF2": 4.97, "RPBE": 3.26, "ωB97M-V": 6.3}, {"member": "SCH₃", "note": "[surface] + 2 CH₃SH → [vacancy] + SnF₂(SCH₃)₂ + 2 HF. Its own record lists a doubt.", "r²SCAN+rVV10": 5.43, "HSE06-D3(BJ)": 4.99, "rev-vdW-DF2": 4.08, "RPBE": 2.22, "ωB97M-V": 5.43}, {"member": "acac", "note": "[surface] + 2 Hacac → [vacancy] + SnF₂(acac)₂ + 2 HF. Its own record lists a doubt.", "r²SCAN+rVV10": 4.91, "HSE06-D3(BJ)": 4.81, "rev-vdW-DF2": 3.93, "RPBE": 2.42, "ωB97M-V": 4.92}, {"member": "acnac", "note": "[surface] + 2 Hacnac → [vacancy] + SnF₂(acnac)₂ + 2 HF. Its own record lists a doubt.", "r²SCAN+rVV10": 4.85, "HSE06-D3(BJ)": 4.68, "rev-vdW-DF2": 3.84, "RPBE": 2.39, "ωB97M-V": 4.87}, {"member": "dmae", "note": "[surface] + 2 Hdmae → [vacancy] + SnF₂(dmae)₂ + 2 HF. Its own record lists a doubt.", "r²SCAN+rVV10": 4.61, "HSE06-D3(BJ)": 4.59, "rev-vdW-DF2": 3.55, "RPBE": 2.47, "ωB97M-V": 4.69}, {"member": "hfac", "note": "[surface] + 2 Hhfac → [vacancy] + SnF₂(hfac)₂ + 2 HF. Its own record lists a doubt.", "r²SCAN+rVV10": 5.13, "HSE06-D3(BJ)": 5.06, "rev-vdW-DF2": 4.15, "RPBE": 2.74, "ωB97M-V": 5.19}, {"member": "tfac", "note": "[surface] + 2 Htfac → [vacancy] + SnF₂(tfac)₂ + 2 HF. Its own record lists a doubt.", "r²SCAN+rVV10": 5.04, "HSE06-D3(BJ)": 4.95, "rev-vdW-DF2": 4.07, "RPBE": 2.67, "ωB97M-V": 5.02}], "agreement": {"margin": 0.03, "all methods but RPBE": {"on_each_member's_sign": {"agree": 19, "disagree": 0}, "on_each_pair's_order": {"agree": 158, "disagree": 9, "too_close_to_tell": 4}}, "all methods": {"on_each_member's_sign": {"agree": 19, "disagree": 0}, "on_each_pair's_order": {"agree": 144, "disagree": 20, "too_close_to_tell": 7}}, "HSE06-D3(BJ) against r²SCAN+rVV10": {"on_each_member's_sign": {"agree": 19, "disagree": 0}, "on_each_pair's_order": {"agree": 160, "disagree": 9, "too_close_to_tell": 2}, "mean_difference": -0.294, "mean_absolute_difference_as_percent_of_the_mean_size": 5.2, "mean_absolute_difference_in_changes_between_members_as_percent_of_their_mean_size": 21.2}, "rev-vdW-DF2 against r²SCAN+rVV10": {"on_each_member's_sign": {"agree": 19, "disagree": 0}, "on_each_pair's_order": {"agree": 159, "disagree": 5, "too_close_to_tell": 7}, "mean_difference": -1.23, "mean_absolute_difference_as_percent_of_the_mean_size": 21.7, "mean_absolute_difference_in_changes_between_members_as_percent_of_their_mean_size": 19.3}, "ωB97M-V against r²SCAN+rVV10": {"on_each_member's_sign": {"agree": 19, "disagree": 0}, "on_each_pair's_order": {"agree": 166, "disagree": 2, "too_close_to_tell": 3}, "mean_difference": -0.0137, "mean_absolute_difference_as_percent_of_the_mean_size": 1.2, "mean_absolute_difference_in_changes_between_members_as_percent_of_their_mean_size": 10.5}, "RPBE against r²SCAN+rVV10": {"on_each_member's_sign": {"agree": 19, "disagree": 0}, "on_each_pair's_order": {"agree": 145, "disagree": 20, "too_close_to_tell": 6}, "mean_difference": -2.94, "mean_absolute_difference_as_percent_of_the_mean_size": 52.0, "mean_absolute_difference_in_changes_between_members_as_percent_of_their_mean_size": 46.1}}}]}